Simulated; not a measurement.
{"formula": "ZnF2", "space_group": "P4_2/mnm", "property": "point defect", "of": {"defect": "interstitial H"}, "method": {"name": "HSE06 supercell at one k-point, with the atoms held where r²SCAN left them after a search in PBEsol, and corrected for its size", "program": "VASP 6.6.1, with our DFT code for the band gap and the permittivities, and pydefect 0.10.1 for the correction", "known_error": "Hydrogen's levels were 0.09 eV from measured ones on average in eight semiconductors, though in wide gaps it came out deep where a shallow state is also seen."}, "notes": ["Charges from +1 to −1 were calculated, in a supercell of 78 atoms whose images lie 9.9 Å apart. There, at one mean-value k-point, away from Γ, VASP relaxed twelve defect structures with PBEsol, and then, with r²SCAN, the best at each charge that the defect held. A relaxation stops, often at its first step in the second functional, once it is predicted to gain under 4 meV more in the first or 8 meV in the second, and that gain is counted. One that runs out of steps may have up to 50 meV left. The size correction (after Kumagai and Oba) uses a static permittivity of 6.4 to 8.1 by axis.", "Only the nearest neighbours are listed, so longer bonds may be left out.", "The remaining notes are on the crystal's structure and ground state.", "The gap of a halide in r²SCAN is typically 25 to 35% too narrow, by our tests."], "caution": "Some of these results are doubtful; see the notes after them.", "values": {"host_band_gap_eV": 6.15, "stable_charges": [1, -1], "transition_levels": [{"charges": "+1/-1", "above_valence_band_eV": 5.24, "below_conduction_band_eV": 0.92}]}, "structure": {"cell": {"a": 4.703, "c": 3.127}, "sites": [["Zn", "2a", 0, 0, 0], ["F", "4f", 0.3032, 0.3032, 0]], "relaxed_in": "r²SCAN", "starting_structure": "a measured one from the Crystallography Open Database"}, "ground_state": {"method": "r²SCAN", "program": "our DFT code", "energy_above_hull_meV_per_atom": 0, "magnetic_order": "none"}, "notes_on_the_results": {"notes": ["VASP then ran HSE06 on three of the defect's structures and on the perfect cell, with the atoms held. Those are the states that were stable in r²SCAN or might become so, and the hybrid hasn't tested any other charge. The valence-band top is the perfect cell's highest level, moved by r²SCAN's step from its k-point to the true top, and the gap of 6.2 eV is HSE06's by our DFT code.", "As the Fermi level rises through the gap, the defect's charge goes from +1 to −1. (+1/−1) lies 5.24 eV above the valence-band top and 0.92 eV below the conduction-band bottom. It takes more than one electron at once (negative U), and there the charge 0 lies 0.81 eV higher by a hydrogen-like estimate.", "Counting from the valence-band top, the study from r²SCAN's energies, in the same gap, has (+1/−1) at 5.09 eV.", "At a charge of +1, it has 2 F at 1.13 to 1.18 Å. At a charge of −1, it has 2 Zn at 1.65 to 1.70 Å, and one F atom has moved 1.2 Å away from it.", "HSE06 often makes so wide a gap too narrow, by a few tenths of an eV or, in the widest, by over 2 eV, so levels may lie further from one edge or both than is given, and one just inside the true gap may be missed."]}, "run_times": {"this_property": ["Our DFT code, r²SCAN single point (6 atoms, 128 k-points): 5 s on 4 vCPUs (AMD EPYC).", "Our DFT code, HSE06 single point with band energies (6 atoms, 64 k-points, bands at 2 k-points): 11 s on 16 vCPUs (AMD EPYC).", "Our DFT code, r²SCAN single point with band energies (6 atoms, 250 k-points, bands at 4 k-points): 6 s on 4 vCPUs (AMD EPYC).", "Our DFT code, r²SCAN DFPT Γ-point phonons, permittivity and Born charges with their ground state (6 atoms, 128 k-points, further k-points of its own for the field's response): 23 s on 4 vCPUs (AMD EPYC).", "pydefect, finite-size charge corrections, 14 runs: 2 to 3 s each on 4 vCPUs (AMD EPYC), summing to 32 s.", "Its runs, timed or not, include those on the perfect crystal, and the semilocal search for the defect's structures."]}}